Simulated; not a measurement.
{"subject": "Diffusion of one Sb adatom at an A step (with a square microfacet) of Ti(0001)", "series": ["Adatoms at an A step (with a square microfacet) of Ti(0001), in which the adatom changes", "Sb adatoms at an A step (with a square microfacet) of metals' close-packed faces, in which the substrate's metal changes"], "substrate": "The cell has Ti₁₀₈ and one adatom, in 8.70 × 20.62 Å at 90°, and is 25.1 Å high. It was cut from the hcp crystal (a = 2.901 Å in PBEsol, and r²SCAN+rVV10's c/a of 1.580), with close-packed rows along x, and its lowest 54 atoms are held. The slab is the vicinal (1 0 -1 8) face, whose straight steps have no kinks and lie only four or five rows apart. In PBEsol the slab's moments of over 0.3 μB are of both signs. The clean slab was relaxed in each semilocal method, also from one random shake, which found nothing lower by over 0.02 eV. No other reconstruction was tried, whatever the real face does.", "method": {"PBEsol": "Plane-wave PAW in the DFT code, with a cutoff of 420 eV (the middle of a smooth one), 4 × 2 k-points shifted off Γ, Gaussian smearing of 0.15 eV extrapolated to zero, and a dipole correction. Spin is collinear, with a free moment. Each site and saddle is converged to 0.03 eV/Å on DFT's own forces, and each saddle's DFT curvature along its path is negative or nearly zero, unless a doubt says otherwise. Forces had an SCF tolerance of 1e-6 eV an atom, which is looser than the default. Each energy had the default, and the program's search for lower electronic states. In a magnetic slab that search keeps the order of the slab's moments.", "r²SCAN+rVV10": "Converged in the same way at its own lattice constant (+0.9%), with a cutoff of 450 eV. PBEsol's points didn't give its barriers, so it had a search of its own, from those paths.", "RPBE": "Converged in the same way at its own lattice constant (+2.3%), with a cutoff of 420 eV. PBEsol's points didn't give its barriers, so it had a search of its own, from those paths.", "search": "The learned potential PET-MAD-S v1.6.0, corrected to this case's 41 PBEsol points, proposed the structures. From 20 unlike places it found 5 sites and traced 5 paths between sites, and 2 exchanges with one surface atom, of which DFT followed the lowest if it came within about 0.6 eV of the hops. Every energy here is DFT's, but which sites a saddle joins, and the stability of each point in other directions, rest on that corrected potential.", "left_out": "The energies have no zero-point or thermal part, and no spin–orbit coupling. The cell is neutral, and the surface has no defects but those named."}, "known_errors": ["Against 5 measured barriers along steps, r²SCAN+rVV10's median error is 35% (0.27 eV), and against 10 measured Ehrlich–Schwoebel barriers it is 0.15 eV (120% of their mean size), with 0.68 eV the worst. PBEsol's are 39% and 136%, and RPBE's 30% and 98%. Always guessing the median measured value would err by 18% and 0.05 eV (44%), so both miss our marks. It was noticed afterwards that one measured descent probably counts from a trap at the step's brink. Counted so, r²SCAN+rVV10's median error falls to 0.10 eV (85%), which still misses. Real steps have kinks, at which descent can be easier. On flat faces, mostly of metals, r²SCAN+rVV10's barriers have a median error of 26% against 87 measurements, which misses our mark of 20%.", "Against 26 measured adsorption energies of metal atoms, nearly all on metals, r²SCAN+rVV10's median error is 26% (0.53 eV; always guessing the measured median gives 15%), and it binds too strongly in 21. That misses our mark of 10%.", "A harder search from other starts, begun on another potential, was made for 7 random cases of this sort (1 slower one had not ended, and may do worse). It changed none of 27 barriers by over 0.03 eV, and 1 more had a value in only one of the searches. Rearranged structures are only met by chance, and it met one over 0.1 eV below the usual search's lowest in none of those cases.", "In 4 random cases at steps, one more layer with a finer k-mesh and more vacuum changed barriers by a mean of 0.02 eV (4% of their mean size) and at most 0.05 eV, and adsorption energies by a mean of 0.01 eV (1% or less of their mean size) and at most 0.01 eV. It changed one case's Ehrlich–Schwoebel barriers by more, from +0.09 to -0.06 eV by a hop, and from -0.07 to -0.16 by exchange. Wider terraces weren't tried. "], "meanings": "An adsorption energy is from the clean slab and the free atom, and is negative where the atom binds. The terrace's hop runs along the step, between the first and second rows behind the edge's own. A barrier for descending counts from the lowest site at the brink, or from the terrace's if the brink has none. An Ehrlich–Schwoebel barrier is the descent's saddle less that of the terrace's hop. In an exchange the adatom takes the place of an atom of the edge, and pushes it out to the step's foot. Exchange on the terrace and along the foot isn't covered, though on some (100) faces it is the terrace's easier move.", "energies_eV": {"barrier for hopping on the terrace": {"PBEsol": 0.043, "r²SCAN+rVV10": 0.089, "RPBE": 0.024}, "barrier for hopping along the step's foot": {"PBEsol": 0.255, "r²SCAN+rVV10": 0.281, "RPBE": 0.231}, "barrier for descending by a hop": {"PBEsol": 1.1, "r²SCAN+rVV10": 1.177, "RPBE": 0.947}, "Ehrlich–Schwoebel barrier, by a hop": {"PBEsol": 1.034, "r²SCAN+rVV10": 0.922, "RPBE": 0.838}, "barrier for descending by exchange": {"PBEsol": 0.046, "r²SCAN+rVV10": 0.141, "RPBE": 0.199}, "Ehrlich–Schwoebel barrier, by exchange": {"PBEsol": -0.02, "r²SCAN+rVV10": -0.114, "RPBE": 0.09}, "energy at the step's foot, from the terrace": {"PBEsol": -0.616, "r²SCAN+rVV10": -0.747, "RPBE": -0.576}, "adsorption energy at the step's foot": {"PBEsol": -5.463, "r²SCAN+rVV10": -5.326, "RPBE": -4.538}}, "agreement_between_methods": ["The barrier for hopping along the step's foot spans 0.050 eV among these 3 methods, or 20% of their mean size.", "They disagree on the sign of the Ehrlich–Schwoebel barrier, by exchange.", "The adsorption energy at the step's foot spans 0.925 eV among these 3 methods, or 18% of their mean size.", "Of descent by a hop and descent by exchange, descent by exchange is lower in PBEsol, r²SCAN+rVV10 and RPBE."], "rates_per_second": {"about": "At 25, 100, 250 and 400 °C, for crossing one copy of that saddle from the site that its barrier counts from, by transition-state theory with no tunnelling or recrossing. Every method takes PBEsol's prefactors, which treat the adatom alone, on a held slab, as a quantum harmonic oscillator. The prefactors haven't been checked against measurements, and an error of 0.1 eV in a barrier changes a rate 49-fold at 25 °C and 5.6-fold at 400 °C.", "hopping on the terrace": {"prefactor": "1.6e12, 1.6e12, 1.6e12, 1.6e12 (assumed to be that for hopping along the step's foot, so these rates may be tenfold off or more)", "note": "The barrier is under 3 kT from 25 °C in PBEsol and RPBE, and from 100 °C in r²SCAN+rVV10. The motion is then no longer by separate hops, and the rate is only a scale.", "PBEsol": "3.1e11, 4.3e11, 6.3e11, 7.8e11", "r²SCAN+rVV10": "5.2e10, 1.0e11, 2.3e11, 3.5e11", "RPBE": "6.5e11, 7.8e11, 9.7e11, 1.1e12", "fastest_over_slowest": "13, 7.5, 4.2, 3.1"}, "hopping along the step's foot": {"prefactor": "1.6e12, 1.6e12, 1.6e12, 1.6e12 (from vibrations of 1.7, 3.0 and 3.8 THz at the site, and 3.1 and 3.9 THz across the saddle)", "PBEsol": "8.1e7, 5.9e8, 5.7e9, 2.0e10", "r²SCAN+rVV10": "2.9e7, 2.6e8, 3.2e9, 1.3e10", "RPBE": "2.1e8, 1.2e9, 9.8e9, 3.1e10", "fastest_over_slowest": "7, 4.7, 3, 2.4"}, "descending by a hop": {"prefactor": "2.1e12, 2.1e12, 2.1e12, 2.1e12 (from vibrations of 2.0, 2.9 and 4.0 THz at the site, and 2.4 and 4.4 THz across the saddle)", "PBEsol": "5.5e-7, 3.0e-3, 5.4e1, 1.2e4", "r²SCAN+rVV10": "2.7e-8, 2.7e-4, 9.8e0, 3.3e3", "RPBE": "2.1e-4, 3.5e-1, 1.6e3, 1.7e5", "fastest_over_slowest": "7.7e3, 1.3e3, 1.6e2, 53"}, "descending by exchange": {"prefactor": "1.6e12, 1.6e12, 1.6e12, 1.6e12 (assumed to be that for hopping along the step's foot, so these rates may be tenfold off or more)", "note": "The barrier is under 3 kT from 25 °C in PBEsol, and from 400 °C in r²SCAN+rVV10. The motion is then no longer by separate hops, and the rate is only a scale.", "PBEsol": "2.7e11, 3.9e11, 5.9e11, 7.4e11", "r²SCAN+rVV10": "6.8e9, 2.1e10, 7.2e10, 1.4e11", "RPBE": "7.1e8, 3.4e9, 2.0e10, 5.3e10", "fastest_over_slowest": "3.9e2, 1.2e2, 30, 14"}}, "sites_and_saddles_in_PBEsol": {"terrace site": {"nearest_neighbours_A": "1 Ti at 2.69, 1 Ti at 2.74, 1 Ti at 2.96, 1 Ti at 3.05", "distance_beyond_the_edge's_row_A": -3.76, "height_over_the_edge's_row_A": 2.09, "most_displaced_atom_of_the_slab": "Ti, by 0.29 Å", "adatom's_Hirshfeld_moment_muB_along_the_top_layer's": -0.01, "change_in_the_work_function_eV": 0.08, "atoms_around_the_adatom_A": "Sb 0.00 0.00 0.00; Ti 0.92 -0.82 -2.40; Ti -0.73 1.98 -1.74; Ti -1.97 -0.71 -2.10; Ti 2.07 1.67 -1.48; Ti -0.62 -3.24 -2.62"}, "saddle on the terrace": {"energy_over_the_terrace_site_eV": 0.043, "nearest_neighbours_A": "1 Ti at 2.69, 2 Ti at 2.81", "distance_beyond_the_edge's_row_A": -3.6, "height_over_the_edge's_row_A": 2.11, "most_displaced_atom_of_the_slab": "Ti, by 0.31 Å", "adatom's_Hirshfeld_moment_muB_along_the_top_layer's": 0.01, "change_in_the_work_function_eV": 0.08, "adatom's_rough_share_of_the_motion_along_the_path": 0.66, "atoms_around_the_adatom_A": "Sb 0.00 0.00 0.00; Ti -0.01 1.89 -1.91; Ti 1.43 -0.90 -2.24; Ti -1.44 -0.90 -2.24; Ti 2.74 1.58 -1.57; Ti -2.76 1.58 -1.57"}, "site at the brink": {"energy_over_the_terrace_site_eV": -0.022, "nearest_neighbours_A": "1 Ti at 2.69, 1 Ti at 2.77, 1 Ti at 2.86, 1 Ti at 3.00", "distance_beyond_the_edge's_row_A": -0.79, "height_over_the_edge's_row_A": 1.87, "most_displaced_atom_of_the_slab": "Ti, by 0.84 Å", "adatom's_Hirshfeld_moment_muB_along_the_top_layer's": 0.0, "change_in_the_work_function_eV": 0.16, "atoms_around_the_adatom_A": "Sb 0.00 0.00 0.00; Ti 0.70 1.95 -1.71; Ti -1.13 -1.15 -2.25; Ti 1.72 -1.04 -2.04; Ti -2.32 1.12 -1.53; Ti 3.37 1.12 -1.58; Ti -0.93 0.99 -3.85"}, "saddle of the descent by a hop": {"energy_over_the_terrace_site_eV": 1.077, "nearest_neighbours_A": "1 Ti at 2.58, 1 Ti at 2.73", "distance_beyond_the_edge's_row_A": 1.11, "height_over_the_edge's_row_A": 1.64, "most_displaced_atom_of_the_slab": "Ti, by 0.41 Å", "adatom's_Hirshfeld_moment_muB_along_the_top_layer's": 0.0, "change_in_the_work_function_eV": 0.26, "adatom's_rough_share_of_the_motion_along_the_path": 0.92, "atoms_around_the_adatom_A": "Sb 0.00 0.00 0.00; Ti -1.02 -0.86 -2.21; Ti 1.97 -0.54 -1.80; Ti 0.62 -2.94 -2.16; Ti -0.86 1.58 -3.37; Ti -3.75 -0.73 -1.74"}, "saddle of the descent by exchange": {"energy_over_the_terrace_site_eV": 0.023, "nearest_neighbours_A": "1 Ti at 2.71, 1 Ti at 2.77, 1 Ti at 2.83, 1 Ti at 2.92", "distance_beyond_the_edge's_row_A": -0.58, "height_over_the_edge's_row_A": 1.61, "most_displaced_atom_of_the_slab": "Ti, by 1.26 Å, with its neighbours 1 Ti at 2.33, 1 Sb at 2.71, 1 Ti at 2.79 Å", "adatom's_Hirshfeld_moment_muB_along_the_top_layer's": 0.0, "change_in_the_work_function_eV": 0.12, "adatom's_rough_share_of_the_motion_along_the_path": 0.28, "atoms_around_the_adatom_A": "Sb 0.00 0.00 0.00; Ti -0.76 2.10 -1.53; Ti 1.21 -1.50 -1.98; Ti -1.67 -1.30 -1.89; Ti 2.48 0.84 -1.31; Ti -3.27 0.88 -1.32; Ti 0.94 0.69 -3.51; Ti -1.90 0.71 -3.66"}, "site at the step's foot": {"energy_over_the_terrace_site_eV": -0.616, "nearest_neighbours_A": "1 Ti at 2.78, 2 Ti at 2.87, 2 Ti at 2.96", "distance_beyond_the_edge's_row_A": 2.74, "height_over_the_edge's_row_A": 0.14, "most_displaced_atom_of_the_slab": "Ti, by 0.15 Å", "adatom's_Hirshfeld_moment_muB_along_the_top_layer's": 0.0, "change_in_the_work_function_eV": 0.09, "atoms_around_the_adatom_A": "Sb 0.00 0.00 0.00; Ti 0.00 2.05 -1.88; Ti 1.42 -0.48 -2.44; Ti -1.42 -0.48 -2.44; Ti 1.40 -2.50 -0.74; Ti -1.40 -2.50 -0.75; Ti 2.92 2.03 -1.84; Ti -2.93 2.03 -1.84"}, "saddle along the step's foot": {"energy_over_the_terrace_site_eV": -0.361, "nearest_neighbours_A": "1 Ti at 2.74, 1 Ti at 2.81, 2 Ti at 2.92", "distance_beyond_the_edge's_row_A": 2.95, "height_over_the_edge's_row_A": 0.03, "most_displaced_atom_of_the_slab": "Ti, by 0.24 Å", "adatom's_Hirshfeld_moment_muB_along_the_top_layer's": 0.02, "change_in_the_work_function_eV": 0.1, "adatom's_rough_share_of_the_motion_along_the_path": 0.85, "atoms_around_the_adatom_A": "Sb 0.00 0.00 0.00; Ti 0.00 -0.82 -2.62; Ti 0.00 -2.71 -0.73; Ti -1.43 1.83 -1.78; Ti 1.43 1.82 -1.78; Ti 2.84 -0.67 -2.28; Ti -2.84 -0.67 -2.28; Ti -2.89 -2.89 -0.65; Ti 2.89 -2.90 -0.65"}}, "clean_surface": {"work_function_eV": {"PBEsol": 4.03, "r²SCAN+rVV10": 3.87, "RPBE": 3.72}, "largest_Hirshfeld_moment_of_an_atom_muB": {"PBEsol": 0.54, "r²SCAN+rVV10": 1.8, "RPBE": 1.23}}, "free_atom": {"moment_muB": {"PBEsol": 3.0, "r²SCAN+rVV10": 3.0, "RPBE": 3.0}}, "run_times": ["r²SCAN+rVV10 relaxation of a bulk metal in the DFT code (2 atoms): 12 s on 8 vCPUs (AMD EPYC).", "r²SCAN+rVV10 relaxation of a clean slab (108 atoms): 258 s on one H100.", "PBEsol relaxation of a bulk metal in the DFT code (2 atoms): 9 s on 8 vCPUs (AMD EPYC).", "PBEsol relaxation of a clean slab (108 atoms): 36 s on one H100.", "PBEsol relaxation of a clean slab (108 atoms): 3,318 s on 16 vCPUs (Intel Xeon 6975P-C).", "search for sites and paths on the learned potential PET-MAD-S v1.6.0 (109 atoms): 303 s on 8 vCPUs (Intel Xeon).", "PBEsol single points that steer the search in the DFT code, 9 runs (109 atoms): 42 to 86 s each on one H100.", "search for sites and paths on the learned potential PET-MAD-S v1.6.0, corrected to the DFT points so far, 9 runs (109 atoms): 296 to 2,035 s each on 8 vCPUs (AMD EPYC, Intel Xeon).", "PBEsol points that settle a minimum, and its search for lower states, in the DFT code, 3 runs (109 atoms): 80 to 132 s each on one H100.", "PBEsol points that settle a saddle, and its search for lower states, in the DFT code, 5 runs (109 atoms): 98 to 122 s each on one H100.", "PBEsol single point of a clean slab, with the search for lower states, in the DFT code (108 atoms): 70 s on one H100.", "PBEsol states of a free atom in the DFT code (1 atoms): 12 s on 8 vCPUs (AMD EPYC).", "PBEsol single points for the adatom's vibrations in the DFT code, 6 runs (109 atoms): 59 to 83 s each on one H100.", "r²SCAN+rVV10 single point of a clean slab, with the search for lower states, in the DFT code (108 atoms): 91 s on one H100.", "r²SCAN+rVV10 states of a free atom in the DFT code (1 atoms): 40 s on 8 vCPUs (AMD EPYC).", "r²SCAN+rVV10 points that settle a minimum, and its search for lower states, in the DFT code, 11 runs (109 atoms): 72 to 131 s each on one H100.", "r²SCAN+rVV10 points that settle a saddle, and its search for lower states, in the DFT code, 13 runs (109 atoms): 97 to 158 s each on one H100.", "r²SCAN+rVV10 single points that steer the search in the DFT code, 15 runs (109 atoms): 20 to 55 s each on one H100.", "search for sites and paths on the learned potential PET-MAD-S v1.6.0, corrected to the DFT points so far, 4 runs (109 atoms): 297 to 1,036 s each on 16 vCPUs (AMD EPYC, Intel Xeon).", "RPBE relaxation of a bulk metal in the DFT code (2 atoms): 9 s on 8 vCPUs (AMD EPYC).", "RPBE relaxation of a clean slab, 2 runs (108 atoms): 24 to 63 s each on one H100.", "RPBE single point of a clean slab, with the search for lower states, in the DFT code (108 atoms): 40 s on one H100.", "RPBE states of a free atom in the DFT code (1 atoms): 14 s on 8 vCPUs (AMD EPYC).", "RPBE points that settle a minimum, and its search for lower states, in the DFT code, 5 runs (109 atoms): 55 to 109 s each on one H100.", "RPBE points that settle a saddle, and its search for lower states, in the DFT code, 5 runs (109 atoms): 73 to 119 s each on one H100.", "RPBE single points that steer the search in the DFT code, 2 runs (109 atoms): 18 to 32 s each on one H100."]}